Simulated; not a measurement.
{"formula": "V4O5F7", "space_group": "P1", "property": "relaxed structure and formation energy", "method": {"name": "r²SCAN+U (U = 1 eV on V)", "program": "dft", "known_error": "On oxides and halides with a U in our tests, it missed measured formation enthalpies by 0.03 eV per atom and volumes by 1% on average. Its competing phases and elements may have used any of our builds. Put on one zero, their energies agreed within 0.13 meV per atom in nine of ten, but about one magnetic run in fifty ended in another state."}, "notes": ["A learned potential took the relaxation's first steps, and DFT finished it. No distortion of lower symmetry was looked for, except any that an order of spins or orbitals brings, so the crystal may be unstable against one.", "The hull is built from a list of measured and predicted phases of these elements, in the same method. Most of those were relaxed by a learned potential and then loosely by DFT, which in a few left the potential's cell as it was.", "The energies of the metals with a U, and of O₂, F₂ and Cl₂, each have a shift that is fitted to measured formation enthalpies.", "In our tests on fluorides of Cr and Co, the method favoured the metal's higher valence by about 0.2 eV per metal atom, which bears on the energy above the hull.", "A label such as V1 counts that element's sites, in the structure's order.", "The formation energy is relative to V's fitted energy, O₂'s fitted energy and F₂'s fitted energy.", "Its gap is called direct or indirect in the zone of the magnetic cell, which is twice as large as the crystal's primitive cell and folds its bands.", "In our tests on five chlorides and bromides, the gap in r²SCAN with a U was up to 1.5 eV too narrow. We have tested no fluoride, whose gap may be several eV too narrow.", "r²SCAN+U can choose the wrong magnetic order, or give one to a crystal that really has none.", "A U can give moments to a compound with one d electron that really has none, as it does the metal SrVO₃, and VO₂, whose ions really pair."], "caution": "Some of these results are doubtful; see the notes after them.", "structure": {"cell": {"a": 5.267, "b": 5.145, "c": 8.829, "alpha": 90.4, "beta": 106.15, "gamma": 118.83}, "sites": [["V", "1a", 0, 0, 0], ["V", "1a", -0.0049, 0.5227, 0.4943], ["V", "1a", 0.4494, 0.2273, 0.7437], ["V", "1a", 0.5204, 0.7646, 0.253], ["O", "1a", 0.2219, 0.9328, 0.6012], ["O", "1a", 0.2101, 0.5543, 0.3889], ["O", "1a", 0.2316, 0.0633, 0.8962], ["O", "1a", 0.7075, 0.9487, 0.1346], ["O", "1a", 0.7146, 0.6033, 0.3438], ["F", "1a", 0.2036, 0.4268, 0.0982], ["F", "1a", 0.2236, 0.9232, 0.1875], ["F", "1a", 0.2219, 0.4344, 0.684], ["F", "1a", 0.726, 0.4729, 0.6374], ["F", "1a", 0.7094, 0.0848, 0.4292], ["F", "1a", 0.7237, 0.0822, 0.8402], ["F", "1a", 0.7271, 0.5806, 0.9287]], "relaxed_in": "r²SCAN+U (U = 1 eV on V)", "before_relaxation": {"source": "a calculated one from the Alexandria database", "space_group": "P1", "cell": {"a": 5.315, "b": 5.335, "c": 9.067, "alpha": 90.81, "beta": 105.72, "gamma": 119.16}, "sites": [["V", "1a", 0, 0, 0], ["V", "1a", 0.0056, 0.5286, 0.4943], ["V", "1a", 0.4549, 0.2278, 0.7436], ["V", "1a", 0.5226, 0.7593, 0.2523], ["O", "1a", 0.2212, 0.9262, 0.6056], ["O", "1a", 0.2324, 0.5826, 0.3876], ["O", "1a", 0.2427, 0.0828, 0.8968], ["O", "1a", 0.7044, 0.9239, 0.1255], ["O", "1a", 0.7225, 0.6088, 0.3441], ["F", "1a", 0.2013, 0.415, 0.1056], ["F", "1a", 0.2272, 0.9153, 0.1787], ["F", "1a", 0.2312, 0.4317, 0.6755], ["F", "1a", 0.7265, 0.4502, 0.6265], ["F", "1a", 0.7281, 0.0962, 0.4143], ["F", "1a", 0.7286, 0.0876, 0.8427], ["F", "1a", 0.7399, 0.5868, 0.914]]}}, "values": {"formation_energy_eV_per_atom": -2.767, "energy_above_hull_meV_per_atom": 10, "band_gap_eV": 1.5, "gap_is_direct": true, "least_direct_gap_eV": 1.5, "density_g_per_cm3": 3.49, "volume_Å3_per_atom": 12.4, "magnetic_order": "antiferromagnetic", "kind_of_order_is_decided_in_this_method": true, "net_moment_μB_per_formula_unit": 0.0, "dimensions_of_bonding": 3, "is_polar": true, "nearest_neighbours_Å": {"V–O": 1.61, "V–F": 1.89}, "neighbours": {"V1": "2 O at 1.64 and 2.12 Å and 4 F at 1.90 to 1.98 Å [VO₂F₄ octahedron, uneven bonds, angles 82 to 100°]", "V2": "3 O (1 at 1.61, 1 at 1.90 and 1 at 1.92 Å) and 3 F (1 at 1.96, 1 at 1.98 and 1 at 2.08 Å) [VO₃F₃ octahedron, uneven bonds, angles 81 to 98°]", "V3": "2 O at 1.64 and 1.94 Å and 4 F (1 at 1.90, 2 at 1.93 and 1 at 2.04 Å) [VO₂F₄ octahedron, uneven bonds, angles 82 to 99°]", "V4": "3 O (1 at 1.63, 1 at 1.66 and 1 at 2.16 Å, the nearest two 103° apart) and 3 F (1 at 1.89, 1 at 1.91 and 1 at 2.04 Å) [VO₃F₃ octahedron, uneven bonds, angles 76 to 103°]", "O1, O3, O4 and O5": "2 V (1 at 1.63 to 1.66 and 1 at 1.90 to 2.12 Å) (149 to 163° apart)", "O2": "2 V at 1.61 and 2.16 Å (158° apart)", "F1, F2, F3, F4, F5, F6 and F7": "2 V at 1.89 to 2.08 Å (140 to 161° apart)"}, "shortest_distances_of_other_pairs_Å": {"V–V": 3.51}, "lowest_mixture_of_other_formulas": [{"formula": "VOF2", "space_group": "Cc", "share_of_atoms": 0.75, "formation_energy_eV_per_atom": -2.88, "structure_is_from": "our own calculations"}, {"formula": "VO2F", "space_group": "Cc", "share_of_atoms": 0.25, "formation_energy_eV_per_atom": -2.469, "structure_is_from": "the Materials Project"}], "energy_above_that_mixture_meV_per_atom": 10}, "notes_on_the_results": {"notes": ["Through their 2 O and 4 F, V1 and V3 each share corners with 6 V (V–O/F–V 140 to 161°). Through their 3 O and 3 F, V2 and V4 each share corners with 6 V (V–O/F–V 140 to 163°).", "Another structure of this formula, one from the Materials Project in space group P1 too, lies 5 meV per atom below the crystal, which counts as a tie, and has nearly the same volume.", "Occupations of the d shells' natural orbitals, out of 1 for each spin, with U = 1 eV on V: V1, majority 0.98, 0.36, 0.31, 0.28, 0.20 and minority 0.29, 0.20, 0.19 × 2, 0.08; V2, majority 0.89, 0.36, 0.30, 0.29, 0.22 and minority 0.32, 0.24, 0.22, 0.21, 0.09; V3, majority 0.95, 0.36, 0.31, 0.27, 0.22 and minority 0.29, 0.21, 0.20, 0.18, 0.09; V4, majority 0.40, 0.37, 0.33, 0.28, 0.27 and minority 0.37, 0.32, 0.28, 0.27, 0.22.", "The electrons with a U may settle in several states, and this is the lowest that a search found in this cell."]}, "run_times": {"relaxation_and_ground_state": ["The learned potential PET-OMat, first guess at the structure, which DFT may not use (16 atoms): 11 s on 4 vCPUs (AMD EPYC).", "r²SCAN+U single point, 45 runs (spin-polarised): from 7 s (16 atoms, 72 k-points, light settings) to 2.0 min (32 atoms, 128 k-points) on 16 vCPUs, summing to 24 min.", "r²SCAN+U single point (16 atoms, 60 k-points, light settings): 22 s on 4 vCPUs (Intel Xeon).", "r²SCAN+U search for the lowest filling of the orbitals, 2 runs (spin-polarised, light settings): 31 s (16 atoms, 18 k-points) and 70 s (32 atoms, 8 k-points) on 4 vCPUs (Intel Xeon).", "r²SCAN+U relaxation, 5 runs (spin-polarised): from 14 s (16 atoms, 60 k-points, 6 steps) to 96 s (32 atoms, 30 k-points, 8 steps) on 16 vCPUs, summing to 3.2 min.", "r²SCAN+U single point with band energies, 3 runs (32 atoms, 128 k-points, spin-polarised): from 92 s (bands at 68 k-points) to 2.4 min (bands at 15 k-points) on 16 vCPUs, summing to 5.5 min.", "Together these used 9.0 vCPU-hours."]}}